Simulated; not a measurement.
{"formula": "WMoS4", "space_group": "P-3m1", "property": "refractive index and optical absorption", "method": {"name": "r²SCAN+rVV10 by independent particles, moved to HSE06's gap, without excitons, local fields, phonons or spin–orbit coupling", "program": "dft", "known_error": "In our tests on 54 crystals with direct gaps over 1.2 eV, it missed the refractive index measured below the gap by 3% on average, while Abbe numbers were about a quarter too high, and absorption near the edge was often only half the measured."}, "notes": ["Local fields would lower the index and the absorption most for light polarised perpendicular to its layers. In our tests on four layered semiconductors, that index less the one within the layers was 0.2 to 0.6 too high, so a large birefringence may be half the real one, and a small one many times too small or of the wrong sign. If p, d or f levels of W form a band edge, spin–orbit coupling mixes them, which can brighten a weak or forbidden transition, though not one that parity forbids, and can shrink the spread between polarisations.", "The onsets share the error of HSE06's gap. In our tests on 150 semiconductors to which it gave 1 to 4 eV, HSE06 missed the measured gap by 0.3 eV on average, and was up to about 1 eV too narrow in ionic ones."], "caution": "Some of these results are doubtful; see the notes after them.", "structure": {"cell": {"a": 3.172, "c": 24.925}, "sites": [["W", "2d", "1/3", "2/3", 0.1253], ["Mo", "2d", "1/3", "2/3", 0.6247], ["S", "2d", "1/3", "2/3", 0.3128], ["S", "2d", "1/3", "2/3", 0.4377], ["S", "2d", "1/3", "2/3", 0.8121], ["S", "2d", "1/3", "2/3", 0.9374]], "relaxed_in": "r²SCAN+rVV10", "starting_structure": "a calculated one from the Alexandria database"}, "values": {"refractive_index_at_long_wavelengths": 3.39, "electronic_permittivity": 11.5, "refractive_index_at_589_nm": 4.21, "refractive_index_at_589_nm_by_polarisation": {"across c": 4.67, "along c": 3.07}, "birefringence_at_long_wavelengths": 0.756, "birefringence_at_589_nm": 1.606, "abbe_number": null, "onset_of_direct_absorption_at_1_per_μm_eV": 2.1, "onset_above_band_gap_eV": 0.75, "onset_of_direct_absorption_at_10_per_μm_eV": 2.28, "direct_absorption_at_589_nm_per_μm": 1.4, "efficiency_of_an_ideal_solar_cell_0.5_μm_thick_by_direct_absorption_percent": 12.7}, "ground_state": {"method": "r²SCAN+rVV10", "program": "dft", "energy_above_hull_meV_per_atom": 0, "magnetic_order": "none"}, "notes_on_the_results": {"notes": ["Every transition is moved up by 0.32 eV, which makes the least direct gap 1.88 eV, as in HSE06. The band gap in HSE06 is 1.34 eV, and without phonons nothing is absorbed between the two.", "The transition across r²SCAN+rVV10's least direct gap, at K, is weak: its Kane energy 2|p|²/m is 0.10 eV, as a mean over polarisations (0.15 across c and 0.00 along c). That is summed over the 2 transitions within about 0.03 eV of the lowest. The first transition at that point whose mean Kane energy is 1 eV or more lies 0.23 eV higher.", "Some polarisation reaches 1 per μm at 2.09 eV, and at 2.78 eV all of them do, a spread of 0.70 eV. By axis, it is first reached at 2.09 eV across c and 2.78 eV along c.", "Up to 9 eV, the mean ε₂, smoothed, has peaks of 17 at 3.4 eV and 13 at 5.5 eV.", "Light of 589 nm lies above the direct gap, so the index there is the real part of a complex one, which we haven't tested and which can change fast with the wavelength. The mean index rises by 0.3586 from 656 to 486 nm, for an Abbe number of 9.0, which doesn't count, since the crystal absorbs at or near those wavelengths.", "Sunlight (AM1.5G) offers 34.9 mA/cm² above the band gap of 1.34 eV, of which a film 500 nm thick on a mirror, with no reflection at its front, absorbs 13.5 by direct transitions. With only the radiative loss of a perfect absorber with that gap, a film's efficiency would be 12.7%. With so indirect a gap a real film also absorbs with a phonon's help, as silicon does, and could be far more efficient.", "Spin–orbit coupling, which is left out, narrows the least direct gap by 0.22 eV, and may move the onsets by as much. The absorption at 589 nm could then be much stronger.", "The remaining notes are on the crystal's structure and ground state.", "The crystal's relaxation moved far from the starting structure.", "At its size, the gap in r²SCAN+rVV10 is typically 20 to 40% too narrow, by our tests, and can be under half the real one."]}, "run_times": {"this_property": ["HSE06 single point with band energies (12 atoms, 144 k-points, bands at 3 k-points): 37 s on 16 vCPUs (AMD EPYC).", "HSE06 single point (12 atoms, 144 k-points): 60 s on 16 vCPUs (AMD EPYC).", "r²SCAN+rVV10 single point with independent-particle optics, 2 runs (12 atoms, 225 k-points): 19 s (1 k-point for the optics, 39 empty bands) and 2.1 min (64 empty bands) on 4 vCPUs (AMD EPYC).", "Together these used 35 vCPU-minutes."]}}